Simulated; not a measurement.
{"formula": "Co3In2S2", "space_group": "R-3m", "property": "phonon-limited electrical resistivity", "method": {"name": "An attempt at harmonic phonons and their coupling to each spin's electrons by linear response in PBEsol, without spin–orbit coupling, and then at the Boltzmann equation with the spins held as they came out, whose result our own script scales to the converged plasma energies", "program": "dft"}, "notes": ["Magnons and disorder of the spins are left out. They add to the resistivity and mix the two spins' currents, the more so the nearer the ordering temperature is, which isn't calculated here.", "These numbers are for spins that are held in order, which can itself make directions differ. If the real crystal orders only below 300 K, or not at all, then at 300 K its current isn't polarised, and any disordered moments may scatter more than the phonons do.", "It's in PBEsol since we don't run r²SCAN's linear response on magnets.", "The remaining notes are on the crystal's structure and ground state.", "r²SCAN can give a metal moments that are too large, or that the real one lacks, and can choose the wrong order.", "r²SCAN puts the magnetic metals Cr, Fe and Co too low in energy beside many of their compounds, so this crystal's energy above the hull may be too high."], "caution": "Some of these results are doubtful; see the notes after them.", "values": {"resistivity_300K_microohm_cm": null}, "structure": {"cell": {"a": 5.302, "c": 13.696}, "sites": [["Co", "9d", 0.5, 0, 0.5], ["In", "3a", 0, 0, 0], ["In", "3b", 0, 0, 0.5], ["S", "6c", 0, 0, 0.2779]], "relaxed_in": "r²SCAN", "starting_structure": "a measured one from the Crystallography Open Database"}, "ground_state": {"method": "r²SCAN", "program": "dft", "energy_above_hull_meV_per_atom": 74, "magnetic_order": "antiferromagnetic"}, "notes_on_the_results": {"notes": ["No value is given. PBEsol loses or turns 95% of its moments, so the response would be of another state than the ground state's. Either state may be the real one.", "Its moments change by 100% with the smearing and k-points of the linear response, so they are too fragile for it. The run's numbers follow all the same. They may be far off.", "The DFT code relaxed the crystal again in PBEsol, starting from the ground state's magnetic order, where its volume is 4.7% smaller. The moments within its atoms' spheres are 89% below the ground state's. Linear response gave its harmonic phonons and their coupling to each spin's electrons, on a mesh that stands for a supercell 12 Å wide.", "With the spins held as they came out, the Boltzmann equation gives a perfect crystal 97.3 μΩ cm from phonons at 300 K, as the inverse of its mean conductivity. It is 104 in the plane of a and b, and 86.3 along c. The mean free path, weighted by the current, is 2.45 nm. That is so short that a real crystal's resistivity would begin to saturate.", "Carriers, in PBEsol: those of each spin have a plasma energy of 1.63 eV and 0.43 states per eV per atom, with λ = 0.45 and λ_tr = 0.48. λ_tr counts each collision by how much it turns the current.", "The two spins conduct alike along every direction, so the current isn't polarised.", "By Drude's formula, the resistivity is scaled from the plasma energies on the Fermi surface's mesh to the converged ones. On half as many points along each axis of that mesh, it differs by up to 5%. For any spin that carries much of the current, the full mesh's density of states is within 3% of the converged one. The phonons' own mesh wasn't refined. The phonons were calculated directly at none of the wavevectors that would double the magnetic cell, so an instability there could be missed.", "The remaining notes are on the crystal's structure and ground state.", "In its magnetic order, a distortion strains the crystal by up to 0.6% and shifts atoms by up to 0.03 Å, which is averaged out in the structure that is given.", "The ground state's bands, in r²SCAN, touch or overlap only slightly, and that functional can close a real gap."], "on_the_method": {"known_error": "It leaves out magnons and disorder of the spins, and in our tests it gave 0.24 to 0.79 times the measured resistivities of seven magnets that are ordered at 300 K, and Fe's current a polarisation of 21%, against 77% measured in a film (arXiv:2412.20531). Those runs had passed the checks that this one failed."}}, "run_times": {"this_property": ["PBEsol single point (14 atoms, 50 k-points, spin-polarised): 17 s on 4 vCPUs (AMD EPYC).", "PBEsol relaxation, 2 runs (14 atoms, spin-polarised): 17 s (192 k-points, 6 steps) and 29 s (500 k-points, 3 steps) on 16 vCPUs (AMD EPYC).", "PBEsol DFPT electron–phonon coupling with its ground state and Boltzmann resistivity (14 atoms, 243 k-points, 9-point q-mesh, 4,608-point fine k- and q-mesh, spin-polarised): 5.9 h on 60 vCPUs (Intel Xeon).", "Together these used 357 vCPU-hours."]}}